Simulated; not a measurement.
{"material": "amorphous SiO₂/largely crystalline HfO₂ with an oxide layer of 75% Tl and 25% La", "family": "dipole layers between amorphous silica and largely crystalline hafnia", "design": {"dopant": "Tl", "codopant": "La", "share": 25}, "added_cations_1e14_per_cm2": {"La": 1.81, "Tl": 5.44}, "method": "Learned potentials made this structure. NEP89 quenched the two films, and PET-MAD relaxed them, and then, with every mass set to 25 u, melted the middle of the stack at 5000 K, held it at 3200 K for 4.5 ps, cooled it to 1400 K in 9 ps and then to 100 K, and relaxed it. r²SCAN at 500 eV (PAW, Γ point, dipole correction) then relaxed it for up to 12 steps, towards 0.12 eV/Å. Atoms tagged 0 stayed where the potentials put them, and those tagged 2 moved as one body. The undoped stacks' and crystalline oxides' values were calculated beforehand in the DFT code, with the same PAW files. A threshold shift is the vacuum step of a blank, which is the same stack with a layer of HfO₂, less this stack's.", "check_against_measurements": "This method missed its check: for six elements, differences between mean shifts were 0.32 V off, where 0.25 was allowed and predicting no change gives 0.44. That supports a large change's direction, and not its size. The other quantities are unchecked. No measured shift was compared for Tl.", "limits": "There is no silicon channel, gate metal or fixed charge, and the layer was put at the interface by hand. The potentials have no explicit long-range electrostatics. PET-MAD's energies favour large dipoles more than r²SCAN's do, so it probably exaggerates differences between layers. The slab's free faces can set its gap. The melt's height is fixed by an assumed volume for each oxide, which the added thickness mostly repeats.", "note": "This is one small glass. Its step scatters from glass to glass by 0.6 to 1.2 V, depending on the layer, so only the mean of many is a prediction. A state's shares are as the DFT code divides it among the atoms, and another division would give other shares.", "zero_of_the_shifts": "The blank only adds HfO₂ to HfO₂, which should shift nothing, yet its vacuum step lies 0.26 ± 0.05 V from that of the stack with no layer, for an unknown cause. So the zero of these shifts is unsure by about that much, and those from the blank were mostly more negative than the measured ones.", "threshold_shift_of_all_cells_V": {"mean": -1.09, "standard_error": 0.087, "cells": 125, "mean_from_the_stack_with_no_layer": -0.82}, "r2SCAN": {"vacuum_step_hafnia_less_silica_eV": 0.05, "slab_gap_eV": 3.68, "highest_filled_state_shares": {"Si": 0.01, "O": 0.6, "Hf": 0.04, "La": 0.0, "Tl": 0.35}, "lowest_empty_state_shares": {"Si": 0.23, "O": 0.57, "Hf": 0.01, "La": 0.0, "Tl": 0.18}, "threshold_shift_V": -1.29, "largest_force_left_eV_per_angstrom": 0.068, "dopants": {"La": {"effective_coordination_number": 5.5, "oxygen_bond_angstrom": 2.44, "share_of_its_oxygens_on_Si": 0.42, "share_of_its_oxygens_on_Hf": 0.75}, "Tl": {"effective_coordination_number": 4.05, "oxygen_bond_angstrom": 2.687, "share_of_its_oxygens_on_Si": 0.72, "share_of_its_oxygens_on_Hf": 0.44}}, "Si_O_Si_bridges": 42, "oxygens_on_one_Si": 12, "O_O_bonds": 0}, "structure_from_the_learned_potentials": {"cell_angstrom": [10.5, 10.5, 29.0], "elements": "Si Si O O O O Si Si O Si Si Si O O Si O O O O O Si Si Si O Si Si O O Si Si O Si O O O O O Si Si O O O O O O O O O O O Si O Si O O O Si O O O Si O O O O O O O O Si Si O O O O O Hf Hf Hf O O O Hf O O O O O Hf O Hf O Hf O O O O Hf O O Hf O Hf Hf Hf O O Hf Hf O Hf O O O O O Hf O O O O O Hf Hf Hf O Hf O Hf O O O O O O Hf O O O O O Hf O Hf La O La Tl O O O Tl O Tl Tl Tl Tl O", "tags": "11101110100010000010101010011111000100001110011001001010010111100110010111211111121212222121212112221222111211222212111221212112221111222222112111111111111111", "positions_angstrom": [[2.033, 9.152, 14.032], [7.815, 1.303, 9.074], [2.337, 5.797, 9.529], [2.651, 1.291, 7.133], [5.802, 8.872, 12.384], [9.933, 9.012, 10.808], [4.34, 8.319, 12.302], [8.625, 1.405, 6.023], [8.535, 7.411, 12.484], [2.862, 2.906, 7.063], [1.826, 6.92, 8.416], [10.411, 3.842, 5.974], [4.171, 6.793, 12.817], [6.499, 3.457, 7.297], [7.624, 4.631, 7.341], [4.256, 3.054, 6.142], [7.015, 5.874, 6.517], [8.949, 10.359, 5.601], [0.138, 0.779, 12.087], [7.37, 8.236, 5.475], [0.592, 9.827, 11.599], [3.783, 0.12, 7.17], [3.413, 4.566, 9.788], [3.461, 9.398, 6.139], [8.448, 8.613, 11.448], [7.291, 8.768, 8.681], [8.755, 1.414, 7.666], [8.237, 4.521, 13.674], [2.289, 1.604, 14.776], [6.628, 4.15, 9.837], [1.041, 2.368, 15.486], [4.25, 5.571, 13.88], [2.096, 7.242, 5.27], [6.136, 8.044, 7.791], [7.091, 1.838, 5.537], [3.442, 9.332, 13.256], [9.135, 4.276, 6.886], [0.604, 6.722, 5.757], [6.324, 7.329, 6.328], [3.176, 3.6, 8.522], [6.945, 2.411, 12.731], [3.516, 1.267, 15.74], [6.713, 2.509, 9.516], [7.843, 4.937, 8.904], [9.776, 2.42, 5.392], [7.57, 8.145, 10.128], [1.614, 8.336, 9.12], [1.421, 3.504, 6.556], [3.222, 7.095, 7.593], [1.901, 10.242, 10.657], [3.409, 7.758, 6.115], [8.639, 8.682, 7.722], [6.944, 4.041, 12.879], [4.869, 7.239, 5.606], [3.748, 8.392, 10.763], [10.0, 7.893, 5.492], [8.78, 8.806, 6.074], [0.986, 8.818, 12.839], [7.026, 10.352, 8.929], [7.106, 4.549, 11.32], [2.198, 3.653, 12.668], [4.154, 6.036, 15.417], [2.92, 3.833, 11.17], [5.224, 0.85, 6.946], [3.758, 9.966, 8.631], [2.676, 2.188, 13.297], [5.064, 4.718, 9.759], [0.204, 5.249, 5.137], [0.657, 6.54, 7.375], [2.817, 9.238, 9.765], [5.748, 2.313, 6.425], [8.826, 1.451, 10.304], [6.412, 4.246, 18.0], [6.486, 2.556, 20.243], [8.012, 2.527, 23.858], [2.248, 8.258, 15.338], [7.762, 5.833, 18.211], [5.411, 4.281, 19.743], [5.085, 7.562, 19.459], [2.901, 4.712, 13.659], [3.308, 0.304, 19.148], [2.763, 6.032, 23.852], [0.333, 7.657, 19.681], [10.454, 2.53, 23.801], [9.211, 1.564, 14.28], [8.014, 6.026, 23.853], [2.756, 9.531, 23.855], [10.408, 7.783, 21.844], [9.159, 7.779, 23.43], [9.204, 7.38, 18.596], [6.572, 9.527, 22.33], [8.611, 6.035, 16.399], [9.16, 0.776, 23.433], [1.236, 5.989, 20.189], [7.685, 4.274, 22.041], [6.362, 7.34, 18.016], [0.69, 0.538, 17.677], [3.906, 0.778, 23.431], [5.158, 0.777, 21.846], [7.687, 0.775, 22.045], [2.628, 6.544, 16.637], [5.159, 7.776, 21.844], [3.906, 7.78, 23.428], [3.909, 4.279, 23.432], [0.386, 0.912, 19.621], [5.799, 9.492, 19.958], [2.234, 4.859, 17.635], [1.323, 6.032, 22.325], [10.076, 0.828, 15.908], [6.522, 6.037, 20.17], [6.572, 6.026, 22.33], [7.686, 7.778, 22.043], [5.158, 4.277, 21.848], [10.41, 0.778, 21.845], [3.702, 7.795, 17.948], [10.455, 6.031, 23.798], [10.024, 7.485, 16.556], [8.88, 2.181, 16.784], [1.253, 2.639, 20.127], [2.436, 7.782, 22.036], [2.438, 0.781, 22.039], [6.145, 1.289, 18.048], [6.572, 2.524, 22.331], [7.908, 2.558, 18.506], [1.32, 9.532, 22.325], [1.52, 0.107, 14.658], [5.045, 0.934, 19.68], [10.45, 9.532, 23.8], [1.323, 2.53, 22.327], [2.761, 2.531, 23.856], [8.839, 4.273, 18.853], [8.018, 10.0, 12.22], [0.95, 9.503, 20.165], [0.615, 3.83, 12.747], [5.197, 9.527, 23.798], [9.16, 4.276, 23.428], [5.203, 2.527, 23.804], [5.205, 6.031, 23.804], [8.008, 9.527, 23.863], [2.437, 4.28, 22.041], [3.906, 2.989, 19.501], [2.335, 4.33, 19.49], [10.409, 4.276, 21.842], [8.682, 1.287, 12.423], [2.75, 9.943, 17.239], [3.942, 5.69, 19.709], [9.963, 4.172, 15.063], [9.742, 5.659, 11.296], [1.123, 7.797, 17.809], [8.996, 1.179, 19.413], [0.737, 6.159, 15.701], [5.073, 0.835, 11.741], [5.561, 4.658, 13.514], [5.612, 2.587, 15.842], [7.068, 8.022, 14.288], [7.359, 9.609, 17.603], [0.627, 2.283, 9.924], [9.701, 9.314, 15.845]]}, "structure_after_r2SCAN": {"cell_angstrom": [10.5, 10.5, 29.0], "elements": "Si Si O O O O Si Si O Si Si Si O O Si O O O O O Si Si Si O Si Si O O Si Si O Si O O O O O Si Si O O O O O O O O O O O Si O Si O O O Si O O O Si O O O O O O O O Si Si O O O O O Hf Hf Hf O O O Hf O O O O O Hf O Hf O Hf O O O O Hf O O Hf O Hf Hf Hf O O Hf Hf O Hf O O O O O Hf O O O O O Hf Hf Hf O Hf O Hf O O O O O O Hf O O O O O Hf O Hf La O La Tl O O O Tl O Tl Tl Tl Tl O", "tags": "11101110100010000010101010011111000100001110011001001010010111100110010111211111121212222121212112221222111211222212111221212112221111222222112111111111111111", "positions_angstrom": [[2.28, 9.105, 13.986], [7.852, 1.283, 9.09], [2.361, 5.797, 9.512], [2.651, 1.291, 7.133], [5.97, 8.848, 12.185], [10.057, 8.914, 10.846], [4.537, 8.225, 12.16], [8.625, 1.405, 6.023], [8.612, 7.294, 12.444], [2.862, 2.906, 7.063], [1.826, 6.92, 8.416], [10.411, 3.842, 5.974], [4.446, 6.694, 12.677], [6.499, 3.457, 7.297], [7.624, 4.631, 7.341], [4.256, 3.054, 6.142], [7.015, 5.874, 6.517], [8.949, 10.359, 5.601], [0.258, 0.725, 12.05], [7.37, 8.236, 5.475], [0.703, 9.744, 11.64], [3.783, 0.12, 7.17], [3.466, 4.586, 9.763], [3.461, 9.398, 6.139], [8.545, 8.529, 11.447], [7.291, 8.768, 8.681], [8.755, 1.414, 7.666], [8.508, 4.389, 13.566], [2.629, 1.587, 14.684], [6.667, 4.134, 9.834], [1.38, 2.354, 15.382], [4.528, 5.548, 13.82], [2.096, 7.242, 5.27], [6.136, 8.044, 7.791], [7.091, 1.838, 5.537], [3.636, 9.224, 13.119], [9.135, 4.276, 6.886], [0.604, 6.722, 5.757], [6.324, 7.329, 6.328], [3.176, 3.6, 8.522], [7.086, 2.327, 12.732], [3.887, 1.258, 15.601], [6.767, 2.498, 9.503], [7.843, 4.937, 8.904], [9.776, 2.42, 5.392], [7.668, 8.138, 10.1], [1.634, 8.343, 9.1], [1.421, 3.504, 6.556], [3.222, 7.095, 7.593], [2.027, 10.152, 10.718], [3.409, 7.758, 6.115], [8.639, 8.682, 7.722], [7.149, 3.954, 12.86], [4.869, 7.239, 5.606], [3.851, 8.257, 10.652], [10.0, 7.893, 5.492], [8.78, 8.806, 6.074], [1.126, 8.769, 12.892], [7.026, 10.352, 8.929], [7.183, 4.484, 11.305], [2.417, 3.663, 12.673], [4.524, 6.102, 15.322], [3.033, 3.86, 11.147], [5.224, 0.85, 6.946], [3.758, 9.966, 8.631], [2.938, 2.176, 13.19], [5.117, 4.723, 9.715], [0.204, 5.249, 5.137], [0.657, 6.54, 7.375], [2.883, 9.172, 9.759], [5.748, 2.313, 6.425], [8.875, 1.38, 10.311], [6.927, 4.285, 17.922], [7.044, 2.612, 20.165], [8.579, 2.575, 23.779], [2.549, 8.237, 15.292], [8.239, 5.896, 18.142], [5.942, 4.326, 19.683], [5.591, 7.604, 19.372], [3.175, 4.686, 13.663], [3.862, 0.35, 19.024], [3.329, 6.08, 23.773], [0.847, 7.69, 19.62], [11.021, 2.578, 23.722], [9.418, 1.401, 14.284], [8.581, 6.074, 23.774], [3.322, 9.579, 23.777], [10.974, 7.831, 21.765], [9.726, 7.827, 23.352], [9.71, 7.381, 18.553], [7.139, 9.575, 22.252], [9.018, 6.121, 16.288], [9.726, 0.824, 23.354], [1.791, 6.048, 20.112], [8.252, 4.322, 21.962], [6.864, 7.425, 17.929], [1.136, 0.532, 17.604], [4.473, 0.826, 23.352], [5.725, 0.825, 21.767], [8.254, 0.823, 21.966], [3.049, 6.538, 16.618], [5.725, 7.824, 21.765], [4.473, 7.828, 23.349], [4.475, 4.327, 23.354], [0.91, 0.954, 19.559], [6.35, 9.542, 19.876], [2.777, 4.84, 17.599], [1.889, 6.08, 22.246], [10.474, 0.803, 15.859], [7.068, 6.086, 20.075], [7.139, 6.074, 22.251], [8.253, 7.826, 21.964], [5.725, 4.326, 21.769], [10.976, 0.826, 21.766], [4.183, 7.812, 17.883], [11.022, 6.079, 23.719], [10.498, 7.49, 16.498], [9.374, 2.283, 16.707], [1.804, 2.666, 20.046], [3.003, 7.831, 21.958], [3.004, 0.83, 21.96], [6.677, 1.338, 17.974], [7.138, 2.572, 22.252], [8.437, 2.645, 18.444], [1.886, 9.58, 22.247], [1.851, 0.098, 14.576], [5.573, 0.994, 19.603], [11.017, 9.58, 23.721], [1.89, 2.579, 22.249], [3.328, 2.579, 23.778], [9.378, 4.356, 18.742], [8.19, 9.903, 12.286], [1.489, 9.54, 20.073], [0.846, 3.85, 12.813], [5.764, 9.575, 23.72], [9.726, 4.324, 23.349], [5.77, 2.575, 23.726], [5.772, 6.079, 23.725], [8.574, 9.576, 23.785], [3.004, 4.328, 21.962], [4.452, 3.022, 19.457], [2.873, 4.362, 19.458], [10.976, 4.325, 21.764], [8.811, 1.202, 12.459], [3.2, 9.939, 17.172], [4.48, 5.732, 19.656], [10.248, 4.166, 15.072], [9.822, 5.528, 11.334], [1.608, 7.814, 17.745], [9.529, 1.272, 19.361], [1.166, 6.077, 15.721], [5.191, 0.784, 11.662], [5.813, 4.594, 13.533], [6.019, 2.582, 15.842], [7.236, 8.06, 14.311], [8.019, 9.69, 17.842], [0.756, 2.116, 9.932], [10.139, 9.282, 15.762]]}, "run_times": ["melt and quench of 2 cells with the learned potential PET-MAD, 64 runs (158 atoms): 2,806 to 4,915 s each on 4 vCPUs (AMD EPYC, Intel Xeon).", "r²SCAN relaxation, 125 runs (158 atoms): 82 to 870 s each on 16 vCPUs (AMD EPYC, Intel Xeon).", "HSE06 single point, 4 runs (158 atoms): 416 to 994 s each on 16 vCPUs (AMD EPYC, Intel Xeon)."]}